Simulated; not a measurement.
{"formula": "Sr3MoN4", "space_group": "Pmn2_1", "property": "spin–orbit splittings at the band edges", "method": {"name": "r²SCAN with spin–orbit coupling", "program": "dft", "known_error": "In our tests on 11 semiconductors with no atom heavier than tellurium, r²SCAN's split-off energies were typically 5% under the measured ones (in Carrier and Wei, arXiv:cond-mat/0403409), while its gaps are usually too narrow, and its spin splittings have had only one test against measurement (Sakano et al., arXiv:1205.3005)."}, "notes": ["The bands, and so the gap, were made self-consistent with spin–orbit coupling, with no atom moved.", "Coordinates of k are in the reciprocal axes of the conventional cell.", "The remaining notes are on the crystal's structure and ground state.", "The gap in r²SCAN is typically 20 to 30% too narrow, by our tests."], "caution": "The crystal's structure or ground state is in some doubt; see the notes after the results.", "values": {"r²SCAN_gap_without_the_coupling_eV": 2.51, "r²SCAN_gap_with_the_coupling_eV": 2.51, "valence_top_at": "zone-boundary point k = (0, 0.5, 0)", "conduction_bottom_at": "near k = (0, 0.21, 0)", "valence_spin_splitting_meV": 0, "valence_spin_splitting_coefficient_α_eV_Å": "under 0.05", "conduction_spin_splitting_meV": 2}, "structure": {"cell": {"a": 7.936, "b": 6.904, "c": 5.628}, "sites": [["Sr", "2a", 0, 0.1429, 0], ["Sr", "4b", 0.243, 0.3257, 0.4991], ["Mo", "2a", 0, 0.8208, 0.4624], ["N", "2a", 0, 0.0871, 0.5393], ["N", "2a", 0, 0.8157, 0.1368], ["N", "4b", 0.2021, 0.6922, 0.5465]], "relaxed_in": "r²SCAN", "starting_structure": "a calculated one from the Alexandria database"}, "ground_state": {"method": "r²SCAN", "program": "dft", "energy_above_hull_meV_per_atom": 59, "magnetic_order": "none"}, "notes_on_the_results": {"notes": ["Without the coupling, neither edge is a threefold level that lies clear of the other bands, so no split-off energy is given.", "Spins at the valence edge: the band's two branches lie within 1 meV of each other. Near the zone-boundary point k = (0, 0.5, 0) they have no splitting that is linear in k, or one with a coefficient under 0.05 eV Å. The fit gives about 0.006, which is too small to be resolved here.", "Spins at the conduction edge: the band's two branches lie 2.2 meV apart. The edge lies 0.190 Å⁻¹ from Γ, where time reversal makes them meet, and 87 meV lower than the band there. That is more than the splitting, so the edge has been moved by something else, and no linear coefficient describes it.", "The remaining notes are on the crystal's structure and ground state.", "The crystal lies 59 meV per atom above another structure of this formula, a measured one (COD 8101306) in space group C2/c."]}, "run_times": {"this_property": ["r²SCAN+SOC single point with band energies (16 atoms, 36 k-points, with a search for the band edges over many further k-points): 57 s on 16 vCPUs (AMD EPYC)."]}}